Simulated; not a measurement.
{"formula": "AlSe", "space_group": "C2/m", "property": "electric field gradients and quadrupole couplings", "method": {"name": "r²SCAN+rVV10", "program": "dft", "known_error": "In our tests on 74 crystals, 83 quadrupole couplings of various elements lay typically 10% from the measured ones, and within 25% four times in five, though small ones can be far off."}, "notes": ["The gradients are for atoms at rest. Vzz is the tensor's principal value of largest size. A coupling is the size of eQVzz/h, for the isotope's tabulated quadrupole moment Q (Stone, IAEA, INDC(NDS)-0833, 2021). A site's number counts its element's sites in the structure's order.", "The remaining notes are on the crystal's structure and ground state.", "The gap in r²SCAN+rVV10 is typically 20 to 30% too narrow, by our tests."], "caution": "The crystal's structure or ground state is in some doubt; see the notes after the results.", "structure": {"cell": {"a": 16.865, "b": 3.759, "c": 9.94, "beta": 106.15}, "sites": [["Al", "4i", 0.0703, 0, 0.0925], ["Al", "4i", 0.2467, 0, 0.6993], ["Al", "4i", 0.3567, 0, 0.5701], ["Se", "4i", 0.0515, 0, 0.3307], ["Se", "4i", 0.3485, 0, 0.3206], ["Se", "4i", 0.3411, 0, 0.9363]], "relaxed_in": "r²SCAN+rVV10", "starting_structure": "a calculated one from the Alexandria database"}, "values": {"sites": {"Al1": {"Vzz_1e21_V_per_m2": -3.49, "asymmetry": 0.12, "Vzz_axis": "towards a neighbouring Al", "isotope": "27Al", "quadrupole_coupling_size_MHz": 12.4, "highest_NQR_line_MHz": 3.7}, "Al2": {"Vzz_1e21_V_per_m2": -3.38, "asymmetry": 0.06, "Vzz_axis": "towards a neighbouring Al", "isotope": "27Al", "quadrupole_coupling_size_MHz": 12.0, "highest_NQR_line_MHz": 3.59}, "Al3": {"Vzz_1e21_V_per_m2": -3.41, "asymmetry": 0.02, "Vzz_axis": "towards a neighbouring Al", "isotope": "27Al", "quadrupole_coupling_size_MHz": 12.1, "highest_NQR_line_MHz": 3.63}, "Se1": {"Vzz_1e21_V_per_m2": -7.78, "asymmetry": 0.44}, "Se2": {"Vzz_1e21_V_per_m2": -6.12, "asymmetry": 0.49}, "Se3": {"Vzz_1e21_V_per_m2": -6.89, "asymmetry": 0.11}}}, "ground_state": {"method": "r²SCAN+rVV10", "program": "dft", "energy_above_hull_meV_per_atom": 33, "magnetic_order": "none"}, "notes_on_the_results": {"notes": ["By Löwdin's projections, Al1's p orbital along the axis of Vzz holds 0.76 electrons, and the two across it 0.49 each on average; Al2's p orbital along the axis of Vzz holds 0.76 electrons, and the two across it 0.51 each on average; Al3's p orbital along the axis of Vzz holds 0.75 electrons, and the two across it 0.51 each on average. These counts move charge from anions to cations, so they compare only between sites with like neighbours, and to about 0.03 electron. In our tests such counts followed large changes of a gradient, but not always those of about 10%.", "The remaining notes are on the crystal's structure and ground state.", "Another structure of this formula, one built by analogy with a form of GaSe, in space group R3m, lies 21 meV per atom below the crystal."]}, "run_times": {"this_property": ["r²SCAN+rVV10 single point with electric field gradients (12 atoms, 144 k-points): 7 s on 16 vCPUs (AMD EPYC).", "r²SCAN+rVV10 single point (12 atoms, 144 k-points): 10 s on 16 vCPUs (AMD EPYC).", "Together these used 4.5 vCPU-minutes."]}}